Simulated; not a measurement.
{"material": "amorphous SiO₂/largely crystalline HfO₂ with an oxide layer of 75% Al and 25% Eu", "family": "dipole layers between amorphous silica and largely crystalline hafnia", "design": {"dopant": "Eu", "codopant": "Al", "share": 75}, "added_cations_1e14_per_cm2": {"Al": 5.44, "Eu": 1.81}, "method": "Learned potentials made this structure. NEP89 quenched the two films, and PET-MAD relaxed them, and then, with every mass set to 25 u, melted the middle of the stack at 5000 K, held it at 3200 K for 4.5 ps, cooled it to 1400 K in 9 ps and then to 100 K, and relaxed it. r²SCAN in VASP at 420 eV (PAW, Γ point, dipole correction) then relaxed it for up to 12 steps, towards 0.12 eV/Å. Atoms tagged 0 stayed where the potentials put them, and those tagged 2 moved as one body. A threshold shift is the vacuum step of a blank, which is the same stack with a layer of HfO₂, less this stack's. The learned potential is poor for open 4f shells, so it melted Y in place of Eu, and only the DFT relaxation tells the two apart. There Eu is trivalent, with its 4f electrons held in the core, so their levels are left out of the gap. Our DFT code has no PAW file of Eu, Gd or Yb with 4f in the core, so VASP calculated these cells. The undoped ones are our DFT code's.", "check_against_measurements": "This method missed its check: for six elements, differences between mean shifts were 0.32 V off, where 0.25 was allowed and predicting no change gives 0.44. That supports a large change's direction, and not its size. The other quantities are unchecked. Measured with Al alone, in other stacks: +40 mV for each 10¹⁴/cm² (Suarez-Segovia et al., IEEE Electron Device Letters), and +0.12 V for 0.56 nm of its oxide (Zheng et al., IEEE Transactions on Electron Devices, 2022). No measured shift was compared for Eu.", "limits": "There is no silicon channel, gate metal or fixed charge, and the layer was put at the interface by hand. The potentials have no explicit long-range electrostatics. PET-MAD's energies favour large dipoles more than r²SCAN's do, so it probably exaggerates differences between layers. The slab's free faces can set its gap. The melt's height is fixed by an assumed volume for each oxide, which the added thickness mostly repeats.", "note": "This is one small glass. Its step scatters from glass to glass by 0.6 to 1.2 V, depending on the layer, so only the mean of many is a prediction. A state's shares are of its weight inside VASP's PAW spheres, and another division would give other shares.", "zero_of_the_shifts": "The blank only adds HfO₂ to HfO₂, which should shift nothing, yet its vacuum step lies 0.26 ± 0.05 V from that of the stack with no layer, for an unknown cause. So the zero of these shifts is unsure by about that much, and those from the blank were mostly more negative than the measured ones.", "threshold_shift_of_all_cells_V": {"mean": 0.061, "standard_error": 0.088, "cells": 125, "mean_from_the_stack_with_no_layer": 0.329}, "r2SCAN": {"vacuum_step_hafnia_less_silica_eV": -3.198, "slab_gap_eV": 3.076, "highest_filled_state_shares": {"Si": 0.01, "O": 0.98, "Hf": 0.01, "Al": 0.0, "Eu": 0.0}, "lowest_empty_state_shares": {"Si": 0.0, "O": 0.12, "Hf": 0.88, "Al": 0.0, "Eu": 0.0}, "threshold_shift_V": 1.654, "largest_force_left_eV_per_angstrom": 0.084, "dopants": {"Al": {"effective_coordination_number": 3.96, "oxygen_bond_angstrom": 1.784, "share_of_its_oxygens_on_Si": 0.29, "share_of_its_oxygens_on_Hf": 0.53}, "Eu": {"effective_coordination_number": 5.78, "oxygen_bond_angstrom": 2.313, "share_of_its_oxygens_on_Si": 0.0, "share_of_its_oxygens_on_Hf": 0.73}}, "Si_O_Si_bridges": 43, "oxygens_on_one_Si": 10, "O_O_bonds": 0}, "structure_from_the_learned_potentials": {"cell_angstrom": [10.5, 10.5, 28.0], "elements": "Si O Si Si Si O O O O Si O O Si O O O O O Si O O Si O O Si Si O Si O Si O O O O Si O O Si O Si O O O Si Si O Si Si Si O Si O O O Si O O O O O O O O Si O O O O O Si O O Hf O Hf O O O O O O Hf O O O Hf Hf O Hf O O Hf Hf Hf O O Hf O Hf O O Hf Hf Hf O Hf O O O Hf O O Hf Hf Hf O O O O O O Hf O O Hf O O O O O O O O O O Hf O O Hf Hf O O O O O Al Eu O Al Al Al O O O O O O O Al O Eu O Al O", "tags": "00001001110001000001110011011001110110111000011011000011100110111100100022121212221221212222211121112112212222112212212112211122222111111211111111111111111111111111", "positions_angstrom": [[8.664, 9.329, 6.002], [10.185, 8.838, 5.941], [7.684, 6.596, 5.855], [7.259, 2.282, 8.281], [7.317, 8.49, 11.426], [2.057, 10.131, 5.923], [5.978, 1.662, 7.487], [2.822, 2.525, 10.358], [3.096, 7.982, 11.865], [2.876, 2.435, 8.738], [9.453, 3.037, 5.008], [3.985, 9.291, 7.398], [4.941, 5.082, 6.028], [10.025, 10.139, 9.407], [10.035, 4.465, 7.257], [1.264, 8.725, 7.987], [8.048, 9.364, 7.522], [1.68, 3.224, 8.054], [7.469, 8.053, 8.321], [4.219, 10.464, 12.398], [3.531, 7.394, 9.338], [4.196, 2.98, 11.157], [6.226, 5.941, 5.512], [8.746, 0.332, 5.392], [5.248, 4.222, 8.857], [2.51, 7.197, 10.615], [8.416, 2.32, 7.166], [9.25, 0.778, 10.316], [4.256, 3.092, 8.356], [5.539, 1.998, 5.941], [4.389, 0.881, 5.671], [7.117, 7.801, 15.209], [10.212, 5.942, 12.007], [7.956, 1.373, 9.484], [3.386, 0.126, 6.712], [1.943, 10.066, 10.341], [0.337, 4.781, 9.694], [2.026, 5.938, 5.876], [9.122, 0.071, 11.759], [5.222, 0.1, 11.095], [6.806, 3.746, 8.797], [6.88, 1.986, 5.018], [7.811, 8.13, 5.254], [4.512, 8.522, 8.699], [0.859, 4.606, 8.171], [10.135, 2.079, 10.789], [0.35, 2.164, 12.26], [1.22, 8.806, 6.365], [0.789, 4.994, 11.239], [4.858, 4.332, 10.441], [9.922, 4.499, 5.628], [8.8, 5.603, 5.233], [1.813, 5.718, 7.476], [5.887, 7.891, 8.181], [9.868, 7.234, 12.882], [0.871, 3.707, 12.252], [6.729, 10.031, 11.335], [4.932, 5.23, 7.632], [3.539, 5.602, 5.41], [0.978, 7.748, 10.232], [1.453, 1.054, 12.541], [0.9, 5.006, 5.112], [5.25, 1.73, 10.886], [0.885, 9.22, 9.478], [7.737, 8.03, 9.917], [6.211, 7.855, 12.425], [4.967, 3.49, 5.717], [1.839, 7.519, 5.622], [8.664, 8.084, 12.27], [8.409, 1.913, 5.594], [7.998, 6.759, 7.469], [3.024, 1.074, 7.956], [6.252, 5.318, 21.466], [7.364, 3.568, 21.176], [5.122, 0.036, 18.767], [10.085, 0.066, 20.978], [5.782, 3.448, 17.441], [7.694, 1.819, 22.99], [6.097, 8.753, 19.24], [4.885, 1.816, 22.942], [10.084, 3.561, 20.974], [3.588, 0.065, 22.565], [1.122, 7.288, 16.968], [2.115, 0.065, 21.173], [7.365, 0.07, 21.176], [2.243, 0.064, 18.687], [1.0, 1.815, 21.455], [0.336, 3.067, 16.891], [1.002, 8.815, 21.458], [2.443, 8.816, 22.987], [2.443, 1.818, 22.981], [8.84, 3.566, 22.563], [1.002, 5.314, 21.456], [2.78, 6.038, 16.496], [8.923, 1.143, 16.822], [0.881, 0.181, 17.212], [6.253, 8.82, 21.464], [4.275, 7.134, 17.021], [7.458, 2.081, 17.896], [6.057, 5.592, 19.062], [4.836, 0.068, 20.982], [4.739, 7.328, 18.902], [4.392, 3.452, 18.965], [8.839, 0.068, 22.565], [7.696, 5.317, 22.992], [10.25, 3.43, 18.76], [10.137, 1.816, 22.934], [4.886, 5.317, 22.94], [2.114, 7.065, 21.174], [6.249, 1.819, 21.465], [2.287, 6.812, 14.778], [0.486, 5.206, 19.243], [3.588, 7.065, 22.566], [3.586, 3.565, 22.565], [9.839, 0.118, 18.756], [10.082, 7.064, 20.974], [4.886, 8.815, 22.937], [10.03, 10.02, 14.954], [2.443, 5.315, 22.986], [9.548, 6.786, 14.474], [8.772, 1.735, 19.324], [8.842, 7.066, 22.566], [7.696, 8.822, 22.991], [0.886, 1.669, 19.345], [2.345, 9.763, 12.282], [0.812, 9.136, 19.342], [4.835, 7.066, 20.981], [10.138, 5.314, 22.931], [4.835, 3.566, 20.982], [2.115, 3.567, 21.169], [10.138, 8.811, 22.934], [2.258, 1.986, 15.029], [9.89, 1.861, 13.685], [8.897, 9.059, 18.086], [6.052, 1.827, 19.398], [1.057, 8.301, 15.071], [8.34, 3.929, 18.145], [7.364, 7.069, 21.181], [3.926, 0.369, 15.234], [0.362, 1.491, 15.664], [5.196, 9.526, 14.934], [8.429, 6.406, 17.239], [3.567, 9.043, 19.134], [6.866, 4.998, 15.801], [4.91, 2.292, 15.034], [6.362, 8.754, 13.917], [7.878, 9.669, 16.168], [3.541, 1.653, 19.063], [5.444, 3.868, 15.745], [9.114, 0.152, 13.476], [3.413, 3.132, 14.324], [0.599, 8.3, 13.081], [7.55, 10.143, 14.038], [3.306, 4.932, 18.348], [2.372, 9.72, 14.572], [3.707, 0.085, 17.175], [3.833, 3.292, 12.679], [2.263, 5.654, 11.074], [7.194, 5.178, 17.687], [6.423, 0.396, 17.301], [10.124, 7.198, 18.556], [4.748, 9.709, 9.818], [8.076, 6.418, 15.481], [3.809, 4.523, 15.42]]}, "structure_after_r2SCAN": {"cell_angstrom": [10.5, 10.5, 28.0], "elements": "Si O Si Si Si O O O O Si O O Si O O O O O Si O O Si O O Si Si O Si O Si O O O O Si O O Si O Si O O O Si Si O Si Si Si O Si O O O Si O O O O O O O O Si O O O O O Si O O Hf O Hf O O O O O O Hf O O O Hf Hf O Hf O O Hf Hf Hf O O Hf O Hf O O Hf Hf Hf O Hf O O O Hf O O Hf Hf Hf O O O O O O Hf O O Hf O O O O O O O O O O Hf O O Hf Hf O O O O O Al Eu O Al Al Al O O O O O O O Al O Eu O Al O", "tags": "00001001110001000001110011011001110110111000011011000011100110111100100022121212221221212222211121112112212222112212212112211122222111111211111111111111111111111111", "positions_angstrom": [[8.664, 9.329, 6.002], [10.185, 8.838, 5.941], [7.684, 6.596, 5.855], [7.259, 2.282, 8.281], [7.364, 8.577, 11.373], [2.057, 10.131, 5.923], [5.978, 1.662, 7.487], [2.828, 2.558, 10.349], [3.173, 8.101, 11.821], [2.88, 2.438, 8.725], [9.453, 3.037, 5.008], [3.985, 9.291, 7.398], [4.941, 5.082, 6.028], [10.052, 10.188, 9.355], [10.035, 4.465, 7.257], [1.264, 8.725, 7.987], [8.048, 9.364, 7.522], [1.68, 3.224, 8.054], [7.469, 8.053, 8.321], [4.303, 10.564, 12.41], [3.536, 7.396, 9.322], [4.221, 3.041, 11.092], [6.226, 5.941, 5.512], [8.746, 0.332, 5.392], [5.267, 4.234, 8.837], [2.553, 7.265, 10.618], [8.416, 2.32, 7.166], [9.304, 0.845, 10.249], [4.273, 3.087, 8.377], [5.539, 1.998, 5.941], [4.389, 0.881, 5.671], [7.218, 7.931, 15.019], [10.283, 6.074, 11.99], [7.97, 1.409, 9.487], [3.386, 0.126, 6.712], [1.966, 10.16, 10.287], [0.37, 4.853, 9.693], [2.026, 5.938, 5.876], [9.214, 0.163, 11.703], [5.269, 0.161, 11.049], [6.818, 3.75, 8.791], [6.88, 1.986, 5.018], [7.811, 8.13, 5.254], [4.512, 8.522, 8.699], [0.859, 4.606, 8.171], [10.216, 2.148, 10.683], [0.404, 2.257, 12.162], [1.22, 8.806, 6.365], [0.828, 5.092, 11.221], [4.876, 4.402, 10.41], [9.922, 4.499, 5.628], [8.8, 5.603, 5.233], [1.813, 5.718, 7.476], [5.887, 7.891, 8.181], [9.988, 7.426, 12.781], [0.885, 3.804, 12.215], [6.794, 10.123, 11.25], [4.932, 5.23, 7.632], [3.539, 5.602, 5.41], [1.021, 7.834, 10.261], [1.498, 1.154, 12.512], [0.9, 5.006, 5.112], [5.271, 1.784, 10.815], [0.907, 9.276, 9.45], [7.772, 8.039, 9.904], [6.229, 7.987, 12.364], [4.967, 3.49, 5.717], [1.839, 7.519, 5.622], [8.71, 8.196, 12.232], [8.409, 1.913, 5.594], [7.998, 6.759, 7.469], [3.024, 1.074, 7.956], [6.451, 5.669, 21.227], [7.563, 3.92, 20.936], [5.286, 0.414, 18.539], [10.284, 0.417, 20.739], [6.003, 3.789, 17.233], [7.893, 2.17, 22.75], [6.272, 9.116, 19.003], [5.084, 2.167, 22.702], [10.283, 3.912, 20.735], [3.787, 0.417, 22.325], [1.361, 7.559, 16.811], [2.314, 0.416, 20.933], [7.564, 0.422, 20.937], [2.431, 0.411, 18.445], [1.199, 2.166, 21.216], [0.449, 3.298, 16.676], [1.201, 9.167, 21.218], [2.642, 9.168, 22.748], [2.642, 2.169, 22.742], [9.039, 3.917, 22.323], [1.201, 5.666, 21.217], [3.011, 6.318, 16.275], [9.093, 1.362, 16.662], [1.043, 0.451, 17.019], [6.452, 9.171, 21.225], [4.498, 7.413, 16.818], [7.674, 2.398, 17.686], [6.208, 5.873, 18.886], [5.035, 0.42, 20.742], [4.914, 7.705, 18.686], [4.604, 3.791, 18.738], [9.038, 0.419, 22.325], [7.895, 5.668, 22.753], [10.442, 3.741, 18.533], [10.336, 2.168, 22.695], [5.085, 5.668, 22.701], [2.313, 7.417, 20.935], [6.448, 2.17, 21.226], [2.414, 7.036, 14.586], [0.71, 5.494, 19.043], [3.787, 7.416, 22.327], [3.785, 3.917, 22.326], [10.026, 0.445, 18.544], [10.282, 7.416, 20.735], [5.085, 9.166, 22.698], [10.132, 10.172, 14.85], [2.642, 5.667, 22.747], [9.746, 7.028, 14.404], [8.979, 2.077, 19.115], [9.041, 7.417, 22.326], [7.895, 9.173, 22.752], [1.086, 2.008, 19.119], [2.398, 9.868, 12.195], [1.024, 9.486, 19.135], [5.034, 7.417, 20.742], [10.337, 5.665, 22.692], [5.034, 3.917, 20.743], [2.314, 3.919, 20.93], [10.337, 9.162, 22.694], [2.382, 2.209, 14.93], [9.925, 2.001, 13.58], [9.032, 9.378, 18.055], [6.263, 2.178, 19.181], [1.168, 8.502, 14.946], [8.543, 4.247, 17.932], [7.563, 7.42, 20.942], [4.067, 0.576, 14.988], [0.48, 1.697, 15.476], [5.356, 9.715, 14.951], [8.511, 6.722, 17.065], [3.753, 9.374, 18.902], [7.099, 5.184, 15.564], [5.065, 2.513, 14.891], [6.413, 8.927, 13.821], [7.918, 9.799, 16.1], [3.753, 1.996, 18.848], [5.654, 4.102, 15.507], [9.185, 0.288, 13.4], [3.536, 3.345, 14.248], [0.697, 8.524, 12.946], [7.612, 10.311, 13.929], [3.468, 5.199, 18.096], [2.485, 9.912, 14.481], [3.866, 0.437, 16.959], [3.884, 3.382, 12.603], [2.307, 5.736, 11.108], [7.318, 5.432, 17.483], [6.572, 0.77, 17.106], [10.286, 7.491, 18.364], [4.75, 9.712, 9.834], [8.235, 6.608, 15.295], [4.008, 4.774, 15.248]]}, "run_times": ["melt and quench of 2 cells with the learned potential PET-MAD, 64 runs (164 atoms): 3,118 to 6,490 s each on 4 vCPUs (AMD EPYC).", "r²SCAN relaxation in VASP, 128 runs (164 atoms): 824 to 10,440 s each on 16 vCPUs (AMD EPYC, Intel Xeon).", "HSE06 single point in VASP, 4 runs (164 atoms): 1,146 to 2,116 s each on 16 vCPUs (AMD EPYC)."]}